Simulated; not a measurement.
{"formula": "Nb3Sb(PO4)6", "space_group": "R3", "property": "dielectric response", "method": {"name": "r²SCAN perturbation theory, at 0 K", "program": "dft", "known_error": "In our tests against measurements, in r²SCAN, electronic permittivities under 5, in transition metals' compounds, were typically 10% off (4 crystals), and static ones under 20 were 4% off (85, mostly measured at room temperature)."}, "notes": ["The indices and the reflectance, at normal incidence, hold well below the gap and above the vibrations, and the polarisability is by Clausius and Mossotti's relation. A single permittivity is a mean over directions, and the single index and the reflectance follow from the mean electronic permittivity. The principal indices are listed lowest first, and the birefringence is their spread.", "Tensors have x along a and y in the plane of a and b, and a Born tensor is that of the atom at its site's listed position, with a row for each direction of the field. An element's sites are numbered in the structure's order.", "The listed frequencies are harmonic, at Γ and transverse, with each degenerate set given once. Stability away from Γ wasn't calculated.", "The static permittivity is for a cell that keeps its shape, so it leaves out any part from a piezoelectric strain.", "The values leave out spin–orbit coupling.", "The remaining notes are on the crystal's structure and ground state.", "The gap in r²SCAN is typically 20 to 30% too narrow, by our tests."], "values": {"static_permittivity": 13.5, "electronic_permittivity": 3.53, "ionic_permittivity": 10.0, "refractive_index": 1.88, "principal_refractive_indices": [1.851, 1.893, 1.893], "birefringence": 0.042, "reflectance_below_the_gap": 0.093, "electronic_polarisability_Å3_per_formula_unit": 53.9, "static_permittivity_tensor": [[14.1, 0, 0], [0, 14.1, 0], [0, 0, 12.3]], "electronic_permittivity_tensor": [[3.58, 0, 0], [0, 3.58, 0], [0, 0, 3.43]], "born_charges_e": [{"site": "Nb1", "mean": 6.93, "tensor": [[6.84, 0.86, 0], [-0.86, 6.84, 0], [0, 0, 7.12]]}, {"site": "Nb2", "mean": 7.09, "tensor": [[7.15, 0.9, 0], [-0.9, 7.15, 0], [0, 0, 6.98]]}, {"site": "Nb3", "mean": 7.08, "tensor": [[7.24, 0.26, 0], [-0.26, 7.24, 0], [0, 0, 6.76]]}, {"site": "Sb", "mean": 5.2, "tensor": [[5.41, 0.34, 0], [-0.34, 5.41, 0], [0, 0, 4.78]]}, {"site": "P1", "mean": 4.89, "tensor": [[4.9, -0.74, 0.32], [0.42, 5.29, 0.89], [1.37, 0.79, 4.48]]}, {"site": "P2", "mean": 4.72, "tensor": [[4.98, -1.4, 0.32], [-0.14, 4.54, 0.04], [1.53, -0.13, 4.64]]}, {"site": "O1", "mean": -2.3, "tensor": [[-1.61, 0.99, 0.9], [0.83, -2.64, -1.7], [0.65, -1.46, -2.66]]}, {"site": "O2", "mean": -2.35, "tensor": [[-1.87, 0.99, 1.05], [0.93, -2.36, -1.66], [0.69, -1.29, -2.82]]}, {"site": "O3", "mean": -2.24, "tensor": [[-1.78, 0.91, -1.04], [0.77, -2.13, 1.35], [-1.07, 1.31, -2.81]]}, {"site": "O4", "mean": -1.99, "tensor": [[-2.08, 1.3, -0.52], [1.04, -2.49, 0.65], [-0.57, 1.07, -1.4]]}, {"site": "O5", "mean": -2.49, "tensor": [[-2.4, -1.57, 0.73], [-1.6, -3.25, 1.16], [1.07, 1.71, -1.83]]}, {"site": "O6", "mean": -2.05, "tensor": [[-1.51, -0.49, -0.56], [-0.77, -2.18, -1.3], [-0.57, -1.14, -2.45]]}, {"site": "O7", "mean": -2.47, "tensor": [[-4.37, 0.72, -1.51], [0.87, -1.23, 0.34], [-1.71, 0.23, -1.81]]}, {"site": "O8", "mean": -2.49, "tensor": [[-1.55, -1.08, -0.51], [-1.16, -4.04, -1.43], [-0.82, -1.87, -1.89]]}], "infrared_active_frequencies_cm-1": [71, 79, 87, 103, 107, 127, 128, 143, 145, 150, 161, 170, 181, 181, 201, 209, 222, 227, 243, 247, 267, 276, 280, 290, 306, 318, 326, 336, 341, 360, 377, 396, 415, 416, 423, 427, 436, 456, 537, 547, 554, 559, 570, 583, 592, 602, 619, 621, 647, 658, 894, 908, 918, 933, 937, 953, 1023, 1031, 1056, 1080, 1095, 1109, 1150, 1181, 1193, 1234], "permittivity_that_each_adds": [0.08, 0.02, 0.66, 0.01, 0.14, 0.19, 0.03, 0.01, 0.01, 0.28, 0.13, 0.08, 0.23, 0.01, 0.05, 0.6, 0.67, 0.32, 0.0, 1.16, 0.28, 0.0, 1.06, 0.01, 0.21, 0.08, 1.28, 0.4, 0.16, 0.0, 0.13, 0.01, 0.03, 0.0, 0.02, 0.0, 0.0, 0.03, 0.04, 0.0, 0.0, 0.03, 0.03, 0.0, 0.0, 0.0, 0.06, 0.0, 0.0, 0.0, 0.37, 0.31, 0.4, 0.0, 0.06, 0.0, 0.01, 0.04, 0.02, 0.01, 0.07, 0.05, 0.06, 0.0, 0.01, 0.0], "other_optical_frequencies_cm-1": [], "highest_polar_longitudinal_frequency_cm-1": 1235}, "structure": {"cell": {"a": 8.743, "c": 22.339}, "sites": [["Nb", "3a", 0, 0, 0], ["Nb", "3a", 0, 0, 0.2188], ["Nb", "3a", 0, 0, 0.4984], ["Sb", "3a", 0, 0, 0.7199], ["P", "9b", 0.0005, 0.2842, 0.608], ["P", "9b", 0.024, 0.7451, 0.1081], ["O", "9b", 0.0195, 0.1949, 0.5511], ["O", "9b", 0.0456, 0.851, 0.1655], ["O", "9b", 0.0772, 0.8702, 0.0534], ["O", "9b", 0.0866, 0.8262, 0.7698], ["O", "9b", 0.149, 0.4656, 0.9306], ["O", "9b", 0.1746, 0.4441, 0.3268], ["O", "9b", 0.1642, 0.6868, 0.1142], ["O", "9b", 0.1824, 0.4525, 0.6195]], "relaxed_in": "r²SCAN", "starting_structure": "a calculated one from the Alexandria database"}, "ground_state": {"method": "r²SCAN", "program": "dft", "energy_above_hull_meV_per_atom": 0, "magnetic_order": "none"}, "notes_on_the_results": {"notes": ["Of the 10.0 that the ions add to the mean permittivity, 1.28 comes from the vibration at 326 cm⁻¹ (kinetic energy 73% O and 23% Nb), 1.16 from that at 247 cm⁻¹ (66% O and 23% Nb) and 1.06 from that at 280 cm⁻¹ (60% O and 37% Nb). The lowest vibration that adds 0.1 or more is at 87 cm⁻¹ (75% O and 11% P), and adds 0.66. The polar vibrations' mean frequency, weighted by what each adds and taken over inverse squares, is 203 cm⁻¹. That leaves out those under 79 cm⁻¹, which together add only 0.08.", "The lowest optical vibration's kinetic energy is 87% O, and the highest one's 62% O and 38% P."]}, "run_times": {"this_property": ["r²SCAN DFPT Γ-point phonons, permittivity and Born charges with their ground state (34 atoms, 3×3×3 k-mesh, further k-points of its own for the field's response): 97 s on 16 vCPUs (AMD EPYC)."]}}